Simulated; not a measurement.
{"formula": "La3Fe", "space_group": "Cmcm", "property": "Bader charges", "method": {"name": "r²SCAN, with Bader's analysis of the density", "program": "our DFT code", "known_error": "In our tests on over 100 crystals, our DFT code's and VASP's mean charges of an element differed by 0.01 e in the median, and by about 0.3 e at most, in perchlorates, where our DFT code's match a calculation with all the electrons."}, "notes": ["Sites are numbered by element in the order of the structure's list, and are given only where an element's atoms differ by 0.05 e or more.", "A Bader charge is not an oxidation state: in a salt it's usually smaller, and in an alloy it also counts how the atoms share the space.", "Our own script averages the atoms' charges, and gives any maximum of the density on a bond between two like atoms of a non-metal or metalloid to those atoms.", "Electrons between the atoms, as in an electride, count as an atom's unless the density has a maximum there.", "The remaining notes are on the crystal's structure and ground state.", "r²SCAN puts the magnetic metals Cr, Fe and Co too low in energy beside many of their compounds, so one that has been made can seem unstable, most of all where that element is among its competing phases.", "r²SCAN can give a metal moments that are too large, or that the real one lacks, and can choose the wrong order."], "caution": "The crystal's structure or ground state is in some doubt; see the notes after the results.", "structure": {"cell": {"a": 4.011, "b": 12.588, "c": 9.956}, "sites": [["La", "4c", 0, 0.0773, 0.25], ["La", "8f", 0, 0.3593, 0.0718], ["Fe", "4c", 0, 0.7513, 0.25]], "relaxed_in": "r²SCAN", "starting_structure": "a calculated one from the Alexandria database"}, "values": {"mean_charges_e": {"La": 0.51, "Fe": -1.53}, "charges_of_unlike_sites_e": {"La1": 0.45, "La2": 0.54}, "mean_basin_volumes_Å3": {"La": 32.5, "Fe": 28.2}}, "ground_state": {"method": "r²SCAN", "program": "our DFT code", "energy_above_hull_meV_per_atom": 159, "magnetic_order": "antiferromagnetic"}, "notes_on_the_results": {"notes": ["The remaining notes are on the crystal's structure and ground state.", "The crystal's relaxation began in space group P2_1/m with 8 atoms in the primitive cell, and ended within 0.03 Å of the higher symmetry of space group Cmcm.", "Another structure of this formula, one built by analogy with a form of La₃Ni, in space group Pnma, lies 9 meV per atom below the crystal."]}, "run_times": {"this_property": ["Our DFT code, r²SCAN single point with Bader charges (8 atoms, 360 k-points, spin-polarised): 56 s on 16 vCPUs (AMD EPYC)."]}}